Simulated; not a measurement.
{"formula": "AgSnSbSe3", "space_group": "P2_1/m", "property": "Mössbauer parameters", "of": {"nucleus": "121Sb"}, "method": {"name": "r²SCAN+rVV10", "program": "dft", "known_error": "In our tests its isomer shifts missed 16 measured ones by 0.5 mm/s on average, and its quadrupole couplings missed 83 measured ones of various elements, three of them Sb's, by 10% in the median."}, "notes": ["The parameters are for atoms at rest. Velocities are for the γ ray of 37.13 keV. The coupling is eQVzz, for the ground level's tabulated quadrupole moment Q of −543 mb (Stone, IAEA, INDC(NDS)-0833, 2021).", "The isomer shift is against InSb, from the density at the nucleus by a straight line that is fitted to the measured shifts of 16 sites. In our tests that line put InSb itself at +0.47 mm/s, and not at zero. How well it ranks similar crystals hasn't been tested.", "Spin–orbit coupling is left out, which can move the gradients at and beside Sn and Sb. In our tests it moved some heavy elements' by next to nothing, and Bi's in Bi₂Se₃ by over half.", "The remaining notes are on the crystal's structure and ground state.", "r²SCAN+rVV10 puts Cu's and Ag's filled d levels too high, so such a compound's gap is typically 0.6 to 1.1 eV too narrow, and can close."], "values": {"sites": {"Sb": {"isomer_shift_mm_per_s": -6.64, "quadrupole_coupling_mm_per_s": 3.09, "Vzz_1e21_V_per_m2": -7.06, "asymmetry": 0.21, "Vzz_axis": "at 39° to its shortest bond (to Se)"}}}, "structure": {"cell": {"a": 8.505, "b": 4.016, "c": 9.248, "beta": 100.44}, "sites": [["Ag", "2e", 0.0747, 0.25, 0.0951], ["Sn", "2e", 0.2102, 0.25, 0.7746], ["Sb", "2e", 0.6836, 0.25, 0.6278], ["Se", "2e", 0.1001, 0.25, 0.3839], ["Se", "2e", 0.5785, 0.25, 0.3384], ["Se", "2e", 0.74, 0.25, -0.0028]], "relaxed_in": "r²SCAN+rVV10", "starting_structure": "a calculated one from the Alexandria database"}, "ground_state": {"method": "r²SCAN+rVV10", "program": "dft", "energy_above_hull_meV_per_atom": 73, "magnetic_order": "none"}, "notes_on_the_results": {"notes": ["By Löwdin's projections, Sb's valence shell holds 1.91 s and 2.50 p electrons, of which the p orbital along the axis of Vzz holds 0.87 electrons, and the two across it 0.81 each on average. These counts move charge from anions to cations, so they compare only between sites with like neighbours, and to about 0.03 electron. In our tests an imbalance of under 0.2 electron followed the gradient poorly. In a few test crystals an s electron was worth about −19 mm/s of shift, and a p electron +1."]}, "run_times": {"this_property": ["r²SCAN+rVV10 single point with electric field gradients (12 atoms, 120 k-points): 13 s on 16 vCPUs (AMD EPYC).", "r²SCAN+rVV10 single point (12 atoms, 120 k-points): 46 s on 16 vCPUs (AMD EPYC).", "Together these used 16 vCPU-minutes."]}}